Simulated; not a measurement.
{"formula": "Gd2Zr2O5Se2", "space_group": "I4/mmm", "property": "altermagnetism and spin splitting", "method": {"name": "r²SCAN", "program": "dft", "known_error": "Its classing of a given order agreed with a second analysis for all 137 antiferromagnets in our tests, so it is as sure as the calculated order and structure."}, "notes": ["These values belong to the calculated collinear order, which may well not be the real one, and another order would have others.", "In the calculated order, spins are opposed in half of the Gd–Gd pairs at 3.98 Å and in half at 4.97 Å. The real crystal's pattern can be another.", "The remaining notes are on the crystal's structure and ground state.", "The gap in r²SCAN is typically 20 to 30% too narrow, by our tests.", "r²SCAN can choose the wrong magnetic order, or give one to a crystal that really has none."], "structure": {"cell": {"a": 3.983, "c": 24.544}, "sites": [["Gd", "4e", 0, 0, 0.3335], ["Zr", "4e", 0, 0, 0.0797], ["O", "2a", 0, 0, 0], ["O", "8g", 0, 0.5, 0.1034], ["Se", "4e", 0, 0, 0.2064]], "relaxed_in": "r²SCAN", "starting_structure": "a calculated one from the Alexandria database"}, "values": {"is_altermagnet": false, "largest_spin_moment_within_a_sphere_μB": 6.93}, "ground_state": {"method": "r²SCAN", "program": "dft", "energy_above_hull_meV_per_atom": 25, "magnetic_order": "antiferromagnetic"}, "notes_on_the_results": {"notes": ["It isn't an altermagnet, since a translation takes one spin's atoms to the other's, which makes the two spins' bands the same at every k-point. None of the orders that were searched is one."]}}